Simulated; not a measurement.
{"formula": "TlEu(CO3)2", "space_group": "C2/c", "property": "orbital make-up of the electronic states", "method": {"name": "r²SCAN, with Löwdin's projections of the states", "program": "our DFT code", "known_error": "In our tests on 61 crystals, our DFT code and VASP agreed within 0.05 eV on a centre and 1 point on a share nine times in ten, but another choice of orbitals often changes a share by 10 to 60% of itself, and typically moves a centre by 0.1 eV, or by 0.3 for an early metal's d and 0.7 for a metal's p."}, "notes": ["Our DFT code projects the states on free atoms' orbitals, made orthogonal by Löwdin's method, and our own script averages over energy, so counts and shares are approximate.", "A shell's centre is the mean energy of the middle 80% of its filled states, over all its element's atoms, and its marks are the means around their 10% and 90% points. Its count includes its share of the bonds, so a formally empty shell has one too.", "What a shell has below the lowest energy that is counted, as in the 2s bands of N, O and F, is left out, so its count can be short.", "Energies are from the valence-band top, and states are counted down to −12 eV, or −17 for Tl 6s. A shell may have gaps between its marks, so its centre is a mean and needn't be a level. Weight in a distant band can pull a mark far out, and the centre too.", "The shares of the highest filled and the lowest empty state are means over any states that are degenerate with them. Those within 0.3 eV can differ, since a flatter band nearby can outweigh that state.", "The rest of the states lies in shells that aren't named, such as most elements' outer s, or in no orbital, as between the atoms. Most metals' empty p shells aren't projected on, so their neighbours' counts and shares take in part of that weight.", "The d shell of Eu is wide enough to take in part of the neighbours' states, so its weight in the filled states can be too high.", "These states are calculated without spin–orbit coupling, which would split Eu 4f and Tl 6p.", "The remaining notes are on the crystal's structure and ground state.", "r²SCAN puts Eu's filled 4f levels too high, which narrows the gap of a compound of divalent Eu or closes it, and its volume can be 5% too small. It also binds trivalent Eu too weakly, by about 0.6 eV for each Eu atom beyond its usual error, in our test against measurement.", "Beside the open 4f shell of trivalent Ce, Eu or Yb, the gap in r²SCAN usually opens at the 4f levels, and was 4 to 8 times too narrow in our tests on five oxides.", "r²SCAN can choose the wrong magnetic order, or give one to a crystal that really has none."], "caution": "The crystal's structure or ground state is in some doubt; see the notes after the results.", "values": {"filled_shells": {"Tl 6s": {"electrons_per_atom": 1.9, "centre_eV": -2.49, "lower_mark_eV": -4.7, "upper_mark_eV": -0.4}, "Tl 6p": {"electrons_per_atom": 0.4, "centre_eV": -3.39, "lower_mark_eV": -7.2, "upper_mark_eV": -1.5}, "Eu 5d": {"electrons_per_atom": 1.1, "centre_eV": -4.4, "lower_mark_eV": -7.9, "upper_mark_eV": -1.2}, "Eu 4f": {"electrons_per_atom": 6.2, "centre_eV": -1.16, "lower_mark_eV": -1.9, "upper_mark_eV": -0.6}, "C 2p": {"electrons_per_atom": 1.4, "centre_eV": -6.25, "lower_mark_eV": -6.8, "upper_mark_eV": -5.5}, "O 2p": {"electrons_per_atom": 4.7, "centre_eV": -3.38, "lower_mark_eV": -7.2, "upper_mark_eV": -0.8}}, "shares_within_0.3_eV_of_the_valence_band_top_percent": {"O 2p": 64, "Eu 4f": 21, "Tl 6s": 11, "Eu 5d": 2, "the rest": 1}, "shares_within_0.3_eV_of_the_conduction_band_bottom_percent": {"Eu 4f": 80, "O 2p": 18, "Eu 5d": 1, "the rest": 1}, "shares_of_the_highest_filled_state_percent": {"O 2p": 71, "Eu 4f": 17, "Tl 6s": 9, "Eu 5d": 1, "the rest": 1}, "shares_of_the_lowest_empty_state_percent": {"Eu 4f": 87, "O 2p": 11, "the rest": 1}, "other_spins_edge_below_the_valence_band_top_eV": 0.2, "other_spins_edge_above_the_conduction_band_bottom_eV": 4.06, "top_and_bottom_have_opposite_spins": false}, "structure": {"cell": {"a": 8.921, "b": 9.531, "c": 7.111, "beta": 111.7}, "sites": [["Tl", "4e", 0, 0.1153, 0.25], ["Eu", "4e", 0, 0.5996, 0.25], ["C", "8f", 0.2315, 0.3825, 0.2562], ["O", "8f", 0.0888, 0.3858, 0.1113], ["O", "8f", 0.1712, 0.2166, 0.7295], ["O", "8f", 0.2361, 0.0157, 0.6167]], "relaxed_in": "r²SCAN", "starting_structure": "a guess, made by putting other elements into another crystal's structure, and relaxing or resizing it with learned potentials"}, "ground_state": {"method": "r²SCAN", "program": "our DFT code", "energy_above_hull_meV_per_atom": 0, "magnetic_order": "ferromagnetic"}, "notes_on_the_results": {"notes": ["The remaining notes are on the crystal's structure and ground state.", "Its Eu has a moment of about 6 μB, which marks it as trivalent, or nearly so. The real trivalent ion has no moment in its ground state, since its orbital moment, which is left out here, cancels its spin. r²SCAN also puts its one empty majority-spin 4f level at or just above the Fermi level, which closes any real gap or makes it far too narrow."]}, "run_times": {"this_property": ["Our DFT code, r²SCAN single point with density of states (20 atoms, 5×5×5 k-mesh, 9×9×9 k-mesh for the density of states, spin-polarised): 2.9 min on 16 vCPUs (Intel Xeon)."]}}